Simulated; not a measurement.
{"formula": "LuHS", "space_group": "P-6m2", "property": "relaxed structure and formation energy", "method": {"name": "r²SCAN", "program": "dft", "known_error": "On compounds other than oxides and halides in our tests, it missed measured formation enthalpies by 0.06 eV per atom and volumes by 1.6% on average. Its competing phases and elements may have used any of our builds. Put on one zero, their energies agreed within 0.13 meV per atom in nine of ten, but about one magnetic run in fifty ended in another state."}, "notes": ["A learned potential took the relaxation's first steps, and DFT finished it. No distortion of lower symmetry was looked for, except any that an order of spins or orbitals brings, so the crystal may be unstable against one.", "The hull is built from a list of measured and predicted phases of these elements, in the same method. Most of those were relaxed by a learned potential and then loosely by DFT, which in a few left the potential's cell as it was.", "The formation energy leaves out zero-point energy, which matters with so much hydrogen.", "The formation energy is relative to hcp Lu (ferromagnetic in r²SCAN, unlike the real metal; the moments lower that metal by about 25 meV per Lu atom), H₂ molecules and orthorhombic S₈.", "Our list of phases has no other structure of this formula, so none was compared.", "The gap in r²SCAN is typically 20 to 30% too narrow, by our tests."], "structure": {"cell": {"a": 3.638, "c": 3.661}, "sites": [["Lu", "1a", 0, 0, 0], ["H", "1c", "1/3", "2/3", 0], ["S", "1f", "2/3", "1/3", 0.5]], "relaxed_in": "r²SCAN", "before_relaxation": {"source": "a calculated one, made by putting other elements into a structure from the Materials Project or the Crystallography Open Database and relaxing it with the learned potential PET-OMat", "space_group": "P-6m2", "cell": {"a": 3.635, "c": 3.683}, "sites": [["Lu", "1a", 0, 0, 0], ["H", "1c", "1/3", "2/3", 0], ["S", "1f", "2/3", "1/3", 0.5]]}}, "values": {"formation_energy_eV_per_atom": -1.7, "energy_above_hull_meV_per_atom": 0, "cohesive_energy_eV_per_atom": 4.91, "band_gap_eV": 1.93, "gap_is_direct": false, "least_direct_gap_eV": 2.42, "density_g_per_cm3": 8.23, "volume_Å3_per_atom": 13.99, "magnetic_order": "none", "dimensions_of_bonding": 3, "is_polar": false, "nearest_neighbours_Å": {"Lu–H": 2.1, "Lu–S": 2.79}, "neighbours": {"Lu": "3 H at 2.10 Å and 6 S at 2.79 Å", "H": "3 Lu at 2.10 Å", "S": "6 Lu at 2.79 Å"}, "shortest_distances_of_other_pairs_Å": {"Lu–Lu": 3.64}, "lowest_mixture_of_other_formulas": [{"formula": "Lu2S3", "space_group": "Fddd", "share_of_atoms": 0.556, "formation_energy_eV_per_atom": -2.325, "structure_is_by_analogy": true}, {"formula": "LuH3", "space_group": "P-3c1", "share_of_atoms": 0.444, "formation_energy_eV_per_atom": -0.685, "structure_is_from": "the Materials Project"}], "energy_above_that_mixture_meV_per_atom": -103}, "notes_on_the_results": {"notes": ["Through its 3 H and 6 S, Lu shares faces with 8 Lu, and corners with 12 Lu.", "The relaxed crystal is itself among the listed phases, one built by analogy with a form of LuHSe.", "No moments survive from a start with parallel spins.", "The band gap is indirect, from A to Γ. The least direct gap lies at A."]}, "run_times": {"relaxation_and_ground_state": ["The learned potential PET-MAD, first guess at the structure, which DFT may not use (3 atoms): 14 s on 4 vCPUs (Intel Xeon).", "r²SCAN single point, 2 runs (3 atoms): 5 s (7×7×7 k-mesh, spin-polarised) and 6 s (10×10×10 k-mesh) on 4 vCPUs (AMD EPYC).", "r²SCAN relaxation (3 atoms, 7×7×7 k-mesh, 5 steps): 6 s on 4 vCPUs (Intel Xeon).", "r²SCAN single point with band energies, 2 runs (3 atoms, 7×7×7 k-mesh): 5 s (bands at 13 k-points) and 8 s (bands at 120 k-points) on 4 vCPUs (Intel Xeon).", "Together these used 2.9 vCPU-minutes."]}}